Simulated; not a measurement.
{"formula": "K3LaY2Te6", "space_group": "C2/m", "property": "orbital make-up of the electronic states", "method": {"name": "r²SCAN+rVV10, with Löwdin's projections of the states", "program": "our DFT code", "known_error": "In our tests on 61 crystals, our DFT code and VASP agreed within 0.05 eV on a centre and 1 point on a share nine times in ten, but another choice of orbitals often changes a share by 10 to 60% of itself, and typically moves a centre by 0.1 eV, or by 0.3 for an early metal's d and 0.7 for a metal's p."}, "notes": ["Our DFT code projects the states on free atoms' orbitals, made orthogonal by Löwdin's method, and our own script averages over energy, so counts and shares are approximate.", "A shell's centre is the mean energy of the middle 80% of its filled states, over all its element's atoms, and its marks are the means around their 10% and 90% points. Its count includes its share of the bonds, so a formally empty shell has one too.", "Energies are from the valence-band top, and states are counted down to −12 eV, or −17 for K 3p, La 5d, Y 4d, Te 5s and Te 5p. A shell may have gaps between its marks, so its centre is a mean and needn't be a level. Weight in a distant band can pull a mark far out, and the centre too.", "The shares of the highest filled and the lowest empty state are means over any states that are degenerate with them. Those within 0.3 eV can differ, since a flatter band nearby can outweigh that state.", "The rest of the states lies in shells that aren't named, such as most elements' outer s, or in no orbital, as between the atoms. Most metals' empty p shells aren't projected on, so their neighbours' counts and shares take in part of that weight.", "The d shells of La and Y are wide enough to take in part of the neighbours' states, so their weight in the filled states can be too high.", "The f shell of La is empty in the free atom, so its count is mixed in from other states, and its weight in the filled states depends much on the projection.", "These states are calculated without spin–orbit coupling, which would split Te 5p.", "The remaining notes are on the crystal's structure and ground state.", "The gap in r²SCAN+rVV10 is typically 20 to 30% too narrow, by our tests.", "With spin–orbit coupling a gap in r²SCAN+rVV10 is usually too narrow, so it needn't be nearer the real one than the gap without."], "structure": {"cell": {"a": 7.86, "b": 13.617, "c": 8.511, "beta": 107.97}, "sites": [["K", "2a", 0, 0, 0], ["K", "4g", 0, 0.3368, 0], ["La", "2d", 0, 0.5, 0.5], ["Y", "4h", 0, 0.1672, 0.5], ["Te", "4i", 0.2268, 0, 0.7138], ["Te", "8j", 0.244, 0.3279, 0.7151]], "relaxed_in": "r²SCAN+rVV10", "starting_structure": "a calculated one from the Alexandria database"}, "values": {"filled_shells": {"K 3p": {"electrons_per_atom": 6.0, "centre_eV": -13.63, "lower_mark_eV": -13.7, "upper_mark_eV": -13.6}, "La 5d": {"electrons_per_atom": 1.8, "centre_eV": null, "lower_mark_eV": null, "upper_mark_eV": -1.1}, "La 4f": {"electrons_per_atom": 0.2, "centre_eV": -0.91, "lower_mark_eV": -3.1, "upper_mark_eV": -0.3}, "Y 4d": {"electrons_per_atom": 1.8, "centre_eV": null, "lower_mark_eV": null, "upper_mark_eV": -1.1}, "Te 5s": {"electrons_per_atom": 1.7, "centre_eV": -9.94, "lower_mark_eV": -10.3, "upper_mark_eV": -9.7}, "Te 5p": {"electrons_per_atom": 4.8, "centre_eV": -1.52, "lower_mark_eV": -2.6, "upper_mark_eV": -0.6}}, "shares_within_0.3_eV_of_the_valence_band_top_percent": {"Te 5p": 92, "La 4f": 3, "Y 4d": 2, "La 5d": 1, "the rest": 2}, "shares_within_0.3_eV_of_the_conduction_band_bottom_percent": {"Y 4d": 50, "La 5d": 28, "Te 5p": 7, "La 4f": 1, "the rest": 14}, "shares_of_the_highest_filled_state_percent": {"Te 5p": 95, "La 4f": 4, "the rest": 1}, "shares_of_the_lowest_empty_state_percent": {"Y 4d": 50, "La 5d": 29, "Te 5p": 6, "the rest": 15}}, "ground_state": {"method": "r²SCAN+rVV10", "program": "our DFT code", "energy_above_hull_meV_per_atom": 4, "magnetic_order": "none"}, "notes_on_the_results": {"notes": ["Part of La 5d lies far down, among the s bands, which pull its lower mark down to −8.6 eV, and can pull its centre too, which comes out at −2.32 eV, so neither is given as a value.", "Part of Y 4d lies far down, among the s bands, which pull its lower mark down to −8.4 eV, and can pull its centre too, which comes out at −2.22 eV, so neither is given as a value.", "The highest energy at which K 3p holds most of the states is −13.57 eV, and the next band begins 2.95 eV above that."]}, "run_times": {"this_property": ["Our DFT code, r²SCAN+rVV10 single point with density of states (12 atoms, 48 k-points, 567-point k-mesh for the density of states): 77 s on 16 vCPUs (Intel Xeon)."]}}